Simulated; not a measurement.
{"step": "SiCl2I* → SiCl2* + I*", "face": "CoSi₂(110)", "about": "Part of a network of reactions for the thermal atomic layer deposition of CoSi2 on itself. The slab was cut from the crystal at rev-vdW-DF2's lattice (a = 5.349 Å), and is 7.6 Å thick, with its lowest 60% of atoms held and Co and Si outermost. In rev-vdW-DF2 its surface energy is 16% above that of the lowest face that was tried, (111), at chemical potentials midway between those of the film's equilibria with its two neighbouring solids. In rev-vdW-DF2's tests of this slab with Cl, CO and an adatom, a finer k-mesh than the energies' moved an energy of adsorption by up to 0.03 eV (1.8%), a wider cell (where the site was the same) by 0.02 eV (1.3%), and more held layers by 0.03 eV (1.8%), where the percentages are of those energies' mean size.", "method": "Plane-wave PAW DFT in our DFT code. rev-vdW-DF2 made the structures and vibrations, from starts that learned potentials proposed, and r²SCAN+rVV10, optB88-vdW and RPBE are single points on those structures. optB88-vdW is close kin to rev-vdW-DF2, so their agreement shows little, and RPBE has no dispersion, so it binds large fragments too weakly. A star marks what is adsorbed. Each fragment is alone in its cell on a clean face, where a film that grows is crowded and rough. Energies are electronic, with no zero-point energy unless they say so. The slab is Co30Si60, with its lowest 54 atoms held, in a cell of 1.21 nm² by 25 Å, with a dipole correction. Its k-mesh is 2×2 shifted for structures and 3×3 shifted for energies, which are extrapolated from a Gaussian smearing of 0.2 eV. Each energy had a search for lower electronic states. rev-vdW-DF2's also tested for a magnet, and the other methods have spin only where it found one. Wavenumbers are with the slab held still, so by the reduced mass the stretch of a bond to one of its atoms is too low, by up to about half where that atom is much the lighter. Reactants and products are each at their lowest found, and apart, from runs that aren't among those timed here. Atoms count as bonded within 1.22 times the sum of their covalent radii plus 0.1 Å, and hollows of different stacking aren't told apart.", "search": "The learned potential PET-MAD began 18 scans and 40 guesses with the bonds half made, and refined the lowest, which it also tried at 24 other places. Another learned potential climbed from 32 copies of the lowest tops. DFT tried 2 of the lowest paths, and a lower one may exist. Moves between sites and conformers are taken to be faster than the step. One calculator jumped between all these structures, which is the likely cause of any warning on its trajectory's energy.", "known_errors": ["Against 15 barriers of small molecules on Ru, Rh, Ir and NiAl, derived from measurements (three are those of functionals that match molecular beams, one of them RPBE), the mean absolute error was 0.41 eV (46% of the mean size) in rev-vdW-DF2, 0.50 (55%) in r²SCAN+rVV10, 0.35 (39%) in optB88-vdW and 0.16 (18%) in RPBE. On average rev-vdW-DF2 put the 7 from the gas 0.56 eV (77%) too low, the 5 splittings on the surface 0.29 eV (31%) too low and the 3 recombinations 0.28 eV (22%) too high. In rev-vdW-DF2, 29 differences between them of over 0.2 eV (0.87 on average) were 58% off, and 86% had the right sign. So rev-vdW-DF2 missed our pass mark (0.2 eV and 25%, with differences under 50% off and 85% right in sign). RPBE met it. Trends between faces are barely tested. No measured case had a halogen, a precursor or a large ligand, or was on Mo or a silicide.", "A random 162 steps were searched again on PET-MAD alone, about three times as hard and from another seed. In rev-vdW-DF2 its top was over 0.1 eV lower (about 14% of a typical barrier) in 24, and that much higher in 11. Only 10 of the lower ones were converged saddles that lead to the products, and those were at most 0.5 eV lower.", "As a test of the program alone, VASP made r²SCAN+rVV10 single points on the same structures for 1099 steps of smaller fragments without spin. Its barriers differed from our DFT code's by a mean 0.004 eV (0.6% of their mean size), and by at most 0.03."], "outcome": "The top is a saddle that was converged on DFT's forces, with a negative curvature along its mode. DFT relaxations from its two sides gave the structures before and after it. Those could stop at 0.05 eV/Å, so either may be a shelf and no true minimum.", "top_above_the_reactants_eV": {"rev-vdW-DF2": 0.06, "r²SCAN+rVV10": -0.02, "optB88-vdW": 0.09, "RPBE": 0.13, "range": "0.15 eV, of values near zero (0.11 eV without RPBE)"}, "reaction_energy_eV": {"rev-vdW-DF2": -0.02, "r²SCAN+rVV10": -0.14, "optB88-vdW": 0.01, "RPBE": 0.05, "range": "0.19 eV, of values near zero (0.15 eV without RPBE)", "signs": "differ, but only by RPBE's"}, "rates": {"about": "By transition-state theory, at kT/h over the highest in free energy of the top and the two sides, with no tunnelling, diffusion or count of equivalent paths. Where two fragments meet, a constant is per site, and is to be multiplied by both coverages. The adsorbate's atoms vibrate harmonically on a rigid slab, with imaginary modes and those under 50 cm⁻¹ raised to that, which understates the entropy of what is loosely bound.", "°C": [200, 300, 400], "forward": {"rev-vdW-DF2_zero_point_change_to_the_top_eV": -0.01, "rev-vdW-DF2_prefactor_over_the_top_at_300_°C_per_s": "4.4e+12", "log10_rate_constant_per_s": {"rev-vdW-DF2": [12.1, 12.2, 12.2], "r²SCAN+rVV10": [12.9, 12.9, 12.9], "optB88-vdW": [11.7, 11.9, 12.0], "RPBE": [11.3, 11.5, 11.7], "range": [1.6, 1.4, 1.2], "range_without_RPBE": [1.2, 1.0, 0.9]}}, "backward": {"rev-vdW-DF2_zero_point_change_to_the_top_eV": 0.0, "rev-vdW-DF2_prefactor_over_the_top_at_300_°C_per_s": "1.8e+12", "log10_rate_constant_per_s": {"rev-vdW-DF2": [11.4, 11.6, 11.7], "r²SCAN+rVV10": [11.0, 11.2, 11.3], "optB88-vdW": [11.4, 11.6, 11.7], "RPBE": [11.4, 11.6, 11.7], "range": [0.4, 0.4, 0.4], "range_without_RPBE": [0.4, 0.4, 0.4]}}}, "in_rev-vdW-DF2": {"apart": {"SiCl2I*": "Si to 1 Co; I to 1 Co", "SiCl2*": "Si to 1 Co and 1 Si", "I*": "I to 1 Co and 1 Si"}, "along_the_path": {"before": {"eV_against_the_top_on_the_structures_mesh": -0.05, "parting_Si2–I4_Å": 2.75, "bonded": "Si to 1 Co; I to 1 Co"}, "top": {"eV_against_the_top_on_the_structures_mesh": 0.0, "parting_Si2–I4_Å": 3.42, "bonded": "Si to 1 Co; I to 1 Co and 1 Si"}, "after": {"eV_against_the_top_on_the_structures_mesh": -0.13, "parting_Si2–I4_Å": 4.52, "bonded": "Si to 1 Co and 1 Si; I to 1 Co and 1 Si"}}, "at_the_top": {"bonds_to_the_slab_Å": {"Si2–Co(s)": [2.13], "I4–Co(s)": [2.65], "I4–Si(s)": [2.74]}, "own_bonds_Å": {"Cl1–Si2": 2.07, "Si2–Cl3": 2.07}, "bader_charge_e": -0.11, "bader_charges_e": {"Cl1": -0.73, "Si2": 1.62, "Cl3": -0.72, "I4": -0.29}, "work_function_eV": {"clean": 5.09, "with_it": 5.08}, "d_band_centre_of_the_bonded_atoms_when_clean_eV": -1.17, "largest_move_of_a_slab_atom_Å": 0.15, "wavenumbers_cm-1": "7i 27 38 50 56 109 121 131 163 246 512 536", "structure_Å": "Cl1 0.00 0.00 3.44; Si2 1.10 1.24 2.19; Cl3 2.35 2.23 3.50; I4 -1.21 3.76 2.25; Co(s) 1.18 1.19 0.06; Co(s) -0.13 4.76 0.04; Si(s) -0.61 2.51 -0.12"}}, "run_times": ["a search for a fragment's poses with the learned potential PET-MAD (94 atoms): 495 s on 16 vCPUs (AMD EPYC).", "a search for a step's saddles with the learned potential PET-MAD (94 atoms): 1,493 s on 16 vCPUs (Intel Xeon).", "rev-vdW-DF2 search for a saddle and its ends in our DFT code, with the learned potential PET-MAD choosing the steps, 2 runs (94 atoms): 312 to 1,506 s each on 16 vCPUs (AMD EPYC, Intel Xeon).", "rev-vdW-DF2 relaxation of a slab in our DFT code (90 atoms): 25 s on 16 vCPUs (AMD EPYC).", "rev-vdW-DF2 single point on a slab in our DFT code, with a search for lower electronic states, 3 runs (90 to 94 atoms): 59 to 470 s each on 16 vCPUs (AMD EPYC, Intel Xeon).", "r²SCAN+rVV10 single point on a slab in our DFT code, with a search for lower electronic states, 2 runs (90 to 94 atoms): 120 to 132 s each on 16 vCPUs (AMD EPYC).", "optB88-vdW single point on a slab in our DFT code, with a search for lower electronic states, 2 runs (90 to 94 atoms): 72 to 154 s each on 16 vCPUs (Intel Xeon).", "RPBE single point on a slab in our DFT code, with a search for lower electronic states, 2 runs (90 to 94 atoms): 38 to 200 s each on 16 vCPUs (AMD EPYC, Intel Xeon).", "searches for saddles and their ends with a learned potential, and not DFT (94 atoms): 30 s on one shared H100.", "rev-vdW-DF2 force constants of an adsorbate by finite differences in our DFT code (94 atoms): 357 s on 16 vCPUs (Intel Xeon)."]}